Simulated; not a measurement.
{"formula": "BaIrIn2", "space_group": "Cmcm", "property": "phonon-limited electrical resistivity", "method": {"name": "Harmonic phonons and their coupling to the electrons by linear response in r²SCAN, without spin–orbit coupling, and then the Boltzmann equation, whose result our own script scales to the converged plasma energy", "program": "dft", "known_error": "In our tests it gave 0.35 to 1.6 times the measured resistivities of 37 compounds, and typically 0.85 times."}, "notes": ["The mesh of phonons stands for a supercell 12 Å wide. The electrons' smearing of 0.4 eV, with which the phonons were calculated, can hide a weak charge-density wave. For the sums over the Fermi surface, the phonons and their coupling were interpolated onto a much denser mesh.", "The resistivity that is given without an axis is the inverse of the conductivity's mean over directions, the mean free path is a mean too, and the plasma energy a root mean square.", "The mean free path isn't scaled to the converged plasma energy, and its convergence with the mesh for the Fermi surface wasn't checked. With an eighth of the points on the mesh for the Fermi surface, the resistivity comes out within 1%, and the wire's differs by under 1%. The full mesh's density of states is within 3% of the converged one. The phonons' own mesh wasn't refined. At q = (0, 0, 0.5), q = (0, 1, 0), q = (0.5, 0.5, 0) and q = (0.5, 0.5, 0.5) in the reciprocal axes of the cell that is given, where a distortion would double the primitive cell, the phonons are merely interpolated, so an instability there could be missed.", "Spin–orbit coupling is left out, which may matter with Ir.", "In our tests on 20 superconductors, λ in r²SCAN was typically 1.5 times the value inferred from experiment."], "caution": "Some of these results are doubtful; see the notes after them.", "structure": {"cell": {"a": 4.476, "b": 11.678, "c": 8.054}, "sites": [["Ba", "4c", 0, 0.0513, 0.25], ["Ir", "4c", 0, 0.7816, 0.25], ["In", "8f", 0, 0.3327, 0.0559]], "relaxed_in": "r²SCAN", "starting_structure": "a measured one from the Crystallography Open Database"}, "values": {"resistivity_300K_microohm_cm": 36, "resistivity_by_axis_300K_microohm_cm": {"a": 26, "b": 75, "c": 32}, "resistivity_rise_300K_percent_per_K": 0.34, "resistivity_77K_microohm_cm": 7.7, "resistivity_of_8nm_wire_along_best_of_three_axes_300K_microohm_cm": 41, "current_weighted_mean_free_path_300K_nm": 6.5, "drude_lifetime_300K_fs": 10, "electronic_thermal_conductivity_by_wiedemann_franz_300K_W_per_m_K": 20, "plasma_energy_eV": 3.7, "plasma_energy_by_axis_eV": {"a": 4.2, "b": 2.6, "c": 4.0}, "root_mean_square_fermi_speed_1e6_m_per_s": 0.55, "states_of_both_spins_at_fermi_level_per_eV_per_atom": 0.45, "electron_phonon_coupling_lambda": 0.42, "transport_electron_phonon_coupling": 0.41, "phonon_energy_below_which_half_of_the_transport_coupling_lies_meV": 9.2, "phonon_energy_below_which_half_of_the_resistivity_at_77K_lies_meV": 8.5}, "ground_state": {"method": "r²SCAN", "program": "dft", "energy_above_hull_meV_per_atom": 0, "magnetic_order": "none"}, "notes_on_the_results": {"notes": ["The density of states is averaged over much less than 0.1 eV, and a mean over that range differs from it.", "In μΩ cm, the resistivity is 1207 times the transport coupling, λ_tr, over the square of the plasma energy in eV, times 0.99 for how fully 300 K excites the phonons, and times 1.00 for the rest: the current favours the states that scatter least, and the bands change within kT of the Fermi level. The rise with temperature and the value at 77 K are by Ziman's formula, which at 77 K lay 10 to 80% above the full Boltzmann equation in our tests.", "The wire is a square one along a, the best of three directions at right angles, whose walls scatter every electron diffusely. Wires in other directions may differ: in our two tests on cubic metals, they gave up to 7% more in NiAl, and about twice as much in ReO₃."]}, "run_times": {"this_property": ["r²SCAN single point, 2 runs (8 atoms): 7 s (48 k-points) and 28 s (480 k-points) on 4 vCPUs.", "r²SCAN relaxation (8 atoms, 240 k-points, 4 steps): 9 s on 16 vCPUs (AMD EPYC).", "r²SCAN DFPT electron–phonon coupling with its ground state, Boltzmann resistivity and Eliashberg equations (8 atoms, 162 k-points, 6-point q-mesh, 3,072-point fine k- and q-mesh): 51 min on 60 vCPUs (Intel Xeon).", "Together these used 52 vCPU-hours."]}}